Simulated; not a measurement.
{"formula": "VP2", "space_group": "C2/m", "property": "electric field gradients and quadrupole couplings", "method": {"name": "r²SCAN", "program": "dft", "known_error": "In our tests on 74 crystals, 83 quadrupole couplings of various elements lay typically 10% from the measured ones, and within 25% four times in five, though small ones can be far off."}, "notes": ["The gradients are for atoms at rest. Vzz is the tensor's principal value of largest size. A coupling is the size of eQVzz/h, for the isotope's tabulated quadrupole moment Q (Stone, IAEA, INDC(NDS)-0833, 2021). A site's number counts its element's sites in the structure's order."], "caution": "Some of these results are doubtful; see the notes after them.", "structure": {"cell": {"a": 8.409, "b": 3.111, "c": 7.157, "beta": 119.19}, "sites": [["V", "4i", 0.1563, 0, 0.1983], ["P", "4i", 0.1428, 0, 0.5302], ["P", "4i", 0.3992, 0, 0.0967]], "relaxed_in": "r²SCAN", "starting_structure": "a calculated one from the Materials Project"}, "values": {"sites": {"V": {"Vzz_1e21_V_per_m2": 2.89, "asymmetry": 0.72, "Vzz_axis": "along b", "isotope": "51V", "quadrupole_coupling_size_MHz": 3.63, "highest_NQR_line_MHz": 0.735}, "P1": {"Vzz_1e21_V_per_m2": -7.25, "asymmetry": 0.48}, "P2": {"Vzz_1e21_V_per_m2": -2.51, "asymmetry": 0.22}}}, "ground_state": {"method": "r²SCAN", "program": "dft", "energy_above_hull_meV_per_atom": 0, "magnetic_order": "none"}, "notes_on_the_results": {"notes": ["By Löwdin's projections, V's d orbitals hold 4.08 electrons, and dxy + dx²−y² − (dxz + dyz)/2 − dz² is +0.09, with z along the axis of Vzz. These counts move charge from anions to cations, so they compare only between sites with like neighbours, and to about 0.03 electron. A positive imbalance makes Vzz more positive, but uneven p orbitals, which aren't counted, often outweigh it.", "At P1 and P2, a coarser mesh of k-points may change the gradient by up to a quarter, or by 0.04 × 10²¹ V/m² where it is small."]}, "run_times": {"this_property": ["r²SCAN single point with electric field gradients, 2 runs (6 atoms): 5 s (2,240 k-points) and 18 s (5,292 k-points) on 16 vCPUs.", "r²SCAN single point (6 atoms, 1,080 k-points): 9 s on 4 vCPUs (AMD EPYC).", "Together these used 6.7 vCPU-minutes."]}}